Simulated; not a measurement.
{"formula": "C14H18Cl2N2Pd", "space_group": "P-1", "property": "orbital make-up of the electronic states", "method": {"name": "r²SCAN+rVV10, with Löwdin's projections of the states", "program": "our DFT code", "known_error": "In our tests on 61 crystals, our DFT code and VASP agreed within 0.05 eV on a centre and 1 point on a share nine times in ten, but another choice of orbitals often changes a share by 10 to 60% of itself, and typically moves a centre by 0.1 eV, or by 0.3 for an early metal's d and 0.7 for a metal's p."}, "notes": ["Our DFT code projects the states on free atoms' orbitals, made orthogonal by Löwdin's method, and our own script averages over energy, so counts and shares are approximate.", "A shell's centre is the mean energy of the middle 80% of its filled states, over all its element's atoms, and its marks are the means around their 10% and 90% points. Its count includes its share of the bonds, so a formally empty shell has one too.", "Energies are from the valence-band top, and states are counted down to −12 eV. A shell may have gaps between its marks, so its centre is a mean and needn't be a level. Weight in a distant band can pull a mark far out, and the centre too.", "The shares of the highest filled and the lowest empty state are means over any states that are degenerate with them. Those within 0.3 eV can differ, since a flatter band nearby can outweigh that state.", "The rest of the states lies in shells that aren't named, such as most elements' outer s, or in no orbital, as between the atoms. Most metals' empty p shells aren't projected on, so their neighbours' counts and shares take in part of that weight.", "The remaining notes are on the crystal's structure and ground state.", "In a crystal of molecules, the gap in r²SCAN+rVV10 was typically 35 to 45% narrower than by G₀W₀ in our tests."], "caution": "Some of these results are doubtful; see the notes after them.", "values": {"filled_shells": {"N 2p": {"electrons_per_atom": 3.6, "centre_eV": -5.26, "lower_mark_eV": -10.5, "upper_mark_eV": -1.8}, "H 1s": {"electrons_per_atom": 0.7, "centre_eV": -5.21, "lower_mark_eV": -9.0, "upper_mark_eV": -3.2}, "Pd 4d": {"electrons_per_atom": 8.7, "centre_eV": -1.41, "lower_mark_eV": -4.5, "upper_mark_eV": -0.1}, "C 2p": {"electrons_per_atom": 2.8, "centre_eV": -4.89, "lower_mark_eV": -8.6, "upper_mark_eV": -1.6}, "Cl 3p": {"electrons_per_atom": 5.6, "centre_eV": -1.7, "lower_mark_eV": -3.6, "upper_mark_eV": -0.2}}, "shares_within_0.3_eV_of_the_valence_band_top_percent": {"Pd 4d": 62, "Cl 3p": 28, "C 2p": 2, "N 2p": 1, "H 1s": 1, "the rest": 6}, "shares_within_0.3_eV_of_the_conduction_band_bottom_percent": {"Pd 4d": 44, "Cl 3p": 25, "N 2p": 14, "C 2p": 4, "H 1s": 1, "the rest": 12}, "shares_of_the_highest_filled_state_percent": {"Pd 4d": 51, "Cl 3p": 47, "C 2p": 1, "the rest": 1}, "shares_of_the_lowest_empty_state_percent": {"Pd 4d": 44, "Cl 3p": 24, "N 2p": 13, "C 2p": 3, "H 1s": 2, "the rest": 13}}, "structure": {"cell": {"a": 7.731, "b": 7.497, "c": 7.791, "alpha": 115.05, "beta": 113.49, "gamma": 94.83}, "sites": [["N", "2i", 0.2747, 0.1101, 0.2592], ["H", "2i", 0.0415, 0.235, 0.4568], ["H", "2i", 0.0711, 0.3825, 0.3383], ["H", "2i", 0.2049, 0.4918, 0.6232], ["H", "2i", 0.1951, 0.6509, 0.2653], ["H", "2i", 0.2519, 0.7127, 0.9971], ["H", "2i", 0.2778, 0.9584, 0.6173], ["H", "2i", 0.2926, 0.8698, 0.8924], ["H", "2i", 0.4643, 0.5076, 0.2256], ["H", "2i", 0.4908, 0.7923, 0.0273], ["Pd", "1a", 0, 0, 0], ["C", "2i", 0.1487, 0.3507, 0.4687], ["C", "2i", 0.3143, 0.2716, 0.45], ["C", "2i", 0.3447, 0.7182, 0.3994], ["C", "2i", 0.3608, 0.8396, 0.0258], ["C", "2i", 0.3894, 0.8877, 0.5945], ["C", "2i", 0.4177, 0.0271, 0.2358], ["C", "2i", 0.4949, 0.6396, 0.3766], ["Cl", "2i", 0.1111, 0.2012, 0.8825]], "relaxed_in": "r²SCAN+rVV10", "starting_structure": "a measured one from the Crystallography Open Database"}, "ground_state": {"method": "r²SCAN+rVV10", "program": "our DFT code", "energy_above_hull_meV_per_atom": 148, "magnetic_order": "none"}, "notes_on_the_results": {"notes": ["What a shell has below the lowest energy that is counted, as in the 2s bands of N, O and F, is left out, so its count can be short. That limit may run through a band here, so the marks and centres of N 2p may depend on it.", "The remaining notes are on the crystal's structure and ground state.", "Its volume ends 9% smaller and its cell's b ends 7% shorter than in the measured structure from which it began. The calculation leaves out thermal and zero-point expansion."]}, "run_times": {"this_property": ["Our DFT code, r²SCAN+rVV10 single point with density of states (37 atoms, 4×4×4 k-mesh, 648-point k-mesh for the density of states): 72 s on 16 vCPUs (AMD EPYC)."]}}